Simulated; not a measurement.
{"formula": "CaBiO3", "space_group": "R3", "property": "surface energy and band edges", "of": {"face": "(0 0 0 1)", "terminations": ["Bi, with 3 O at 1.00 Å and Ca at 1.82 Å beneath it as cut", "Ca, with 3 O at 0.80 Å and Bi at 1.76 Å beneath it as cut"]}, "method": {"name": "r²SCAN on a slab", "program": "dft"}, "notes": ["The cut breaks 10.2 Bi–O (2.17 Å) and 10.2 Ca–O (2.44 Å) bonds per nm², for the two new faces together.", "The slab's two sides differ, so its energy and stress are their means, and any pair of numbers is in the order of the terminations.", "The slab is bare and stoichiometric. A learned potential (PET-OMat) chose its cut.", "The values leave out spin–orbit coupling.", "The remaining notes are on the crystal's structure and ground state.", "The gap in r²SCAN is typically 20 to 30% too narrow, by our tests."], "caution": "Some of these results are doubtful; see the notes after them.", "values": {"mean_surface_energy_J_per_m2": null, "ionisation_energy_eV": null, "electron_affinity_eV": null}, "structure": {"cell": {"a": 5.818, "c": 15.287}, "sites": [["Ca", "3a", 0, 0, 0], ["Ca", "3a", 0, 0, 0.494], ["Bi", "3a", 0, 0, 0.2181], ["Bi", "3a", 0, 0, 0.7081], ["O", "9b", 0.0443, 0.7081, 0.7734], ["O", "9b", 0.0612, 0.3761, 0.2813]], "relaxed_in": "r²SCAN", "starting_structure": "a calculated one from the Alexandria database", "slab": {"atoms": 40, "thickness_A": 20.4, "surface_cell": {"a": 5.82, "b": 5.82, "gamma": 120.0}}}, "ground_state": {"method": "r²SCAN", "program": "dft", "energy_above_hull_meV_per_atom": 20, "magnetic_order": "none"}, "notes_on_the_results": {"notes": ["As cut, the slab has an electric field inside, from a polar cut or from charge that passes between its sides, and it wasn't relaxed. Another termination of this face needn't have one. Such a field tilts a slab's levels, and makes its energy depend on its thickness. So its figures are unreliable, and none is given as a value.", "The remaining notes are on the crystal's structure and ground state.", "The crystal lies 20 meV per atom above another structure of this formula, one from OQMD in space group R3 too but with its atoms arranged differently."], "on_the_method": {"known_error": "None applies, since it gives no value."}}, "run_times": {"this_property": ["The learned potential PET-OMat, first guess at the structure, which DFT may not use (10 atoms): 9 s on 4 vCPUs (Intel Xeon).", "The learned potential PET-OMat, screening and relaxations of candidate slabs, 6 runs (at most 128 atoms): from 79 s (1 face) to 7.0 min (14 faces) on 16 vCPUs, summing to 15 min.", "r²SCAN single point, 34 runs: from 12 s (40 atoms, 16 k-points, cell with vacuum) to 14 min (90 atoms, 50 k-points, cell with vacuum) on 16 vCPUs (Intel Xeon), summing to 2.1 h.", "r²SCAN single point, 9 runs: from 18 s (10 atoms, 96 k-points) to 41 s (40 atoms, 4 k-points, cell with vacuum) on 4 vCPUs (Intel Xeon), summing to 4.0 min.", "r²SCAN relaxation in a fixed cell, 8 runs (cell with vacuum): from 51 s (40 atoms, 6 k-points, 8 steps) to 20 min (120 atoms, 20 k-points, 13 steps) on 16 vCPUs (Intel Xeon), summing to 40 min.", "r²SCAN single point with band energies (60 atoms, 12 k-points, bands at 20 k-points, cell with vacuum): 3.0 min on 16 vCPUs (Intel Xeon).", "r²SCAN single point with band energies, 2 runs (10 atoms, bands at 1 k-point): 11 s (4×4×4 k-mesh) and 12 s (100 k-points) on 4 vCPUs (Intel Xeon).", "HSE06 single point with band energies (10 atoms, 100 k-points, bands at 3 k-points): 62 s on 16 vCPUs (Intel Xeon).", "HSE06 single point, 2 runs (cell with vacuum): 54 s (40 atoms, 4 k-points) and 9.3 min (60 atoms, 8 k-points) on 16 vCPUs (Intel Xeon).", "Together these used 52 vCPU-hours.", "These runs were for 10 cuts of its faces together."]}}